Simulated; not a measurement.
{"conductor": "Ag (fcc)", "space_group": "Fm-3m (225)", "shape": "a free-standing wire along [111]", "atoms_in_the_bare_cut's_repeat": "Ag7", "nominal_diameter_nm_at_r²SCAN's_lattice": 0.47, "series": ["The wires of Ag (fcc) along [111]"], "about": "The ballistic conductance counts the channels that are open along the current, with the atoms at rest. It's the most that this perfect periodic structure could pass, with ideal contacts, and isn't a resistivity: a real line conducts far less once it's longer than a mean free path, and roughness can scatter its surface's states most.", "method": "Plane-wave PAW DFT in VASP, in r²SCAN, PBEsol, RPBE and PBEsol+SOC, at 450 eV, with the datasets Ag, about 11 Å of vacuum and no dipole correction. The structure is r²SCAN's, and in PBEsol and RPBE it's scaled evenly to that method's own bulk volume, without being relaxed again. PBEsol+SOC adds spin–orbit coupling to PBEsol's converged potential, without further self-consistency. The self-consistent run, which gives the work function, has a Gaussian smearing of 0.06 eV, and k-points that span 60 Å or more. In its fixed potential we took the bands and their slopes at 41 k-points in r²SCAN, on a mesh that is 5 times as fine near the Fermi level. Our own script then continued each level linearly across its cell of that mesh, found the chemical potential at 300 K, and averaged the number of open channels over the electrons' energies. The bulk's values are calculated likewise, along the same direction. The nominal diameter and cross-section are those of a cylinder that holds the conductor's atoms at the bulk's mean volume for an atom. The excess energy is at 0 K, over as much of the bulk crystal as its atoms make. 1 fΩ m² is 10⁻¹⁵ Ω m², and one quantum is 77.5 µS.", "structure_found_by": "Of the round cuts of about this diameter through the crystal, we took the one that breaks the fewest bonds for its girth, by a count of bonds and not by DFT. It keeps r²SCAN's bulk lattice along its axis, in the shortest repeat. PBEsol relaxed all its atoms, both as cut and from a shaken start with no symmetry. The shaken one ended no lower, to within 4 meV, so r²SCAN then relaxed the other. Longer repeats and other packings weren't searched, so it needn't be the lowest form, and a real wire might reconstruct or break up. r²SCAN's relaxation has 0.1 eV of smearing, and k-points that span 40 Å or more. With those it also tried a start with parallel moments and one with mixed signs. No moment of 0.1 μB stayed that lowers the cell by 3 meV. r²SCAN's final run at that structure had no spin and a conductance along [111] of 0.887 per fΩ m². Another start ended 10 meV lower, with a largest moment of 0.06 μB and a conductance along [111] of 0.491 per fΩ m². On k-points that span 150 Å, a new start gained 10.0 meV at best. We then relaxed it once more, from that other start, with those k-points and the final run's smearing, and with each stage taking the last one's density. It then lay 10 meV below the first of those two states. The results are all at this last structure, where the other methods have no spin, unless a start from r²SCAN's moments, scaled up, ended over 3 meV lower, and a gain of under 30 meV held on denser k-points (PBEsol+SOC had no such start). Another magnetic order may be lower still.", "tests": "Our sums gave free electrons' exact conductance within 1% in one, two and three dimensions, but they can miscount at a node or a small gap, usually upwards, unless the mesh there is very fine. Several metals' bulk conductances are within about 1% of those that a second code, our DFT code, gave by another method, and CoSi's and CuAl2's within 3%. A finer mesh moved most tested bulks' by at most about 1%. In six wires, of Cu, Ru, Mo, NiAl, CoSi and NbAs, a cutoff of 600 eV, 5 Å more vacuum or denser k-points in the self-consistent run moved r²SCAN's conductance by at most 1.3%, its excess energy by 0.2% and its work function by 0.09 eV (2%). Two other settings matter more. ", "lab_check": "The conductance hasn't been checked against measurements. The work functions missed our check, on 24 clean faces of ten elements, in films of 1.5 nm or more, against Derry, Kern and Worth's recommended values (as arXiv:1902.07811 quotes them). On average r²SCAN's were 0.28 eV (5.9%) off, PBEsol's 0.20 eV (4.2%) and RPBE's 0.41 eV (8.7%), mostly too low, where our mark was 5%. Their changes between faces were 38 to 43% off, against a mark of 35%, though about 89% had the right sign.", "doubts": ["Some of these results are doubtful; see the notes after them."], "results": {"r²SCAN": {"ballistic_conductance_along": {"[111]": {"in_quanta_of_2e2_over_h": 1.08, "per_area_of_the_cross_section_per_fOhm_m2": 0.49, "the_bulk's_per_fOhm_m2": 0.865, "over_the_bulk's": 0.567, "quanta_with_the_chemical_potential_shifted_by_eV": {"-0.2": 1.4, "-0.1": 1.73, "+0.1": 1.01, "+0.2": 1.13}, "percent_in_the_up_spin": 7, "conductivity_over_the_bulk's_if_all_states_had_one_lifetime": 0.11}}, "density_of_states_at_the_chemical_potential_per_eV_and_atom_of_the_conductor": 0.584, "the_bulk's_density_of_states": 0.258, "work_function_eV": 4.46, "excess_energy_eV_per_atom": 1.149, "excess_energy_per_nominal_surface_J_m2": 1.24, "moments_in_the_atoms'_spheres_muB": {"least": 0.01, "most": 0.06, "sum": 0.37}}, "PBEsol": {"lengths_scaled_by": 0.9872, "ballistic_conductance_along": {"[111]": {"in_quanta_of_2e2_over_h": 1.96, "per_area_of_the_cross_section_per_fOhm_m2": 0.913, "the_bulk's_per_fOhm_m2": 0.881, "over_the_bulk's": 1.04, "quanta_with_the_chemical_potential_shifted_by_eV": {"-0.2": 2.08, "-0.1": 2.0, "+0.1": 0.977, "+0.2": 0.274}, "conductivity_over_the_bulk's_if_all_states_had_one_lifetime": 0.216}}, "density_of_states_at_the_chemical_potential_per_eV_and_atom_of_the_conductor": 0.964, "the_bulk's_density_of_states": 0.262, "work_function_eV": 4.59, "excess_energy_eV_per_atom": 1.207, "excess_energy_per_nominal_surface_J_m2": 1.34}, "RPBE": {"lengths_scaled_by": 1.0253, "ballistic_conductance_along": {"[111]": {"in_quanta_of_2e2_over_h": 1.91, "per_area_of_the_cross_section_per_fOhm_m2": 0.829, "the_bulk's_per_fOhm_m2": 0.826, "over_the_bulk's": 1.0, "quanta_with_the_chemical_potential_shifted_by_eV": {"-0.2": 1.9, "-0.1": 1.99, "+0.1": 0.654, "+0.2": 0.244}, "conductivity_over_the_bulk's_if_all_states_had_one_lifetime": 0.183}}, "density_of_states_at_the_chemical_potential_per_eV_and_atom_of_the_conductor": 1.17, "the_bulk's_density_of_states": 0.284, "work_function_eV": 4.34, "excess_energy_eV_per_atom": 0.742, "excess_energy_per_nominal_surface_J_m2": 0.76}, "PBEsol+SOC": {"lengths_scaled_by": 0.9872, "ballistic_conductance_along": {"[111]": {"in_quanta_of_2e2_over_h": 1.9, "per_area_of_the_cross_section_per_fOhm_m2": 0.886, "the_bulk's_per_fOhm_m2": 0.88, "over_the_bulk's": 1.01, "quanta_with_the_chemical_potential_shifted_by_eV": {"-0.2": 2.06, "-0.1": 2.0, "+0.1": 1.01, "+0.2": 0.343}, "conductivity_over_the_bulk's_if_all_states_had_one_lifetime": 0.204}}, "density_of_states_at_the_chemical_potential_per_eV_and_atom_of_the_conductor": 0.997, "the_bulk's_density_of_states": 0.263}}, "agreement_on_the_conductance_per_area": {"[111]": {"range_across_methods_as_percent_of_their_mean": 54, "it_is": "above the bulk's in some methods, and below it in others"}}, "inside_the_wire": {"about": "In r²SCAN. The shares of the conductance along [111] weigh each state by its projections on the atoms' spheres, which favour d orbitals.", "a_bond_joins_atoms_of_the_ideal_cut_within_A": 3.48, "percent_of_the_bulk's_bonds_lost": 57, "mean_change_in_a_bond's_length_percent": -3.1, "widest_distance_across_between_nuclei_A": 3.2, "percent_of_atoms_that_lost_a_bond": 100, "percent_of_the_conductance_on_those": 100}, "structure_in_r²SCAN": {"repeat_A": [[7.1102, 0.0, 0.0]], "currents'_directions": {"[111]": [1.0, 0.0, 0.0]}, "atoms_A": [["Ag", 0.0, 3.6, 6.235], ["Ag", 4.718, 4.394, 7.61], ["Ag", 2.392, 2.806, 4.86], ["Ag", 2.392, 5.188, 6.235], ["Ag", 4.718, 2.012, 6.235], ["Ag", 4.718, 4.394, 4.86], ["Ag", 2.392, 2.806, 7.61]]}, "notes_on_the_results": {"doubts": ["It has moments in r²SCAN, unlike the bulk in these runs. r²SCAN tends to overestimate a metal's moments, so they may be too large or spurious.", "Only r²SCAN's values are of a state with spin, as the other methods' final runs have none, which is part of their spread.", "In r²SCAN two starts ended in different states of the spins, and this is the lowest that we found.", "In r²SCAN, PBEsol and RPBE the conductance changes by over half within 0.1 eV of the chemical potential, so a small error in the levels would move it much."]}, "run_times": ["r²SCAN relaxation of a bulk crystal, in VASP (1 atoms): 16 s on 16 vCPUs (Intel Xeon).", "r²SCAN bands of a bulk crystal, in VASP (1 atoms): 154 s on 16 vCPUs (AMD EPYC).", "PBEsol relaxation of a bulk crystal, in VASP, 2 runs (1 atoms): 5 to 8 s each on 16 vCPUs (Intel Xeon).", "PBEsol bands of a bulk crystal, in VASP (1 atoms): 69 s on 16 vCPUs (AMD EPYC).", "RPBE relaxation of a bulk crystal, in VASP, 2 runs (1 atoms): 6 to 12 s each on 16 vCPUs (Intel Xeon).", "RPBE bands of a bulk crystal, in VASP (1 atoms): 113 s on 16 vCPUs (Intel Xeon).", "PBEsol bands with spin–orbit coupling of a bulk crystal, in VASP (1 atoms): 325 s on 16 vCPUs (Intel Xeon).", "PBEsol relaxation of a wire, in VASP, 2 runs (7 atoms): 46 to 69 s each on 16 vCPUs (AMD EPYC).", "r²SCAN relaxation of a wire, in VASP (7 atoms): 63 s on 16 vCPUs (AMD EPYC).", "r²SCAN single point of a wire, in VASP, 8 runs (7 atoms): 90 to 575 s each on 16 vCPUs (AMD EPYC, Intel Xeon).", "r²SCAN bands of a wire, in VASP, 2 runs (7 atoms): 718 to 1,109 s each on 16 vCPUs (AMD EPYC, Intel Xeon).", "r²SCAN single point of a bulk crystal, in VASP (1 atoms): 55 s on 16 vCPUs (Intel Xeon).", "PBEsol bands of a wire, in VASP, 2 runs (7 atoms): 219 to 251 s each on 16 vCPUs (AMD EPYC, Intel Xeon).", "PBEsol single point of a bulk crystal, in VASP (1 atoms): 23 s on 16 vCPUs (Intel Xeon).", "RPBE bands of a wire, in VASP, 2 runs (7 atoms): 224 to 298 s each on 16 vCPUs (AMD EPYC, Intel Xeon).", "RPBE single point of a bulk crystal, in VASP (1 atoms): 54 s on 16 vCPUs (AMD EPYC).", "PBEsol bands with spin–orbit coupling of a wire, in VASP, 2 runs (7 atoms): 657 to 789 s each on 16 vCPUs (AMD EPYC, Intel Xeon).", "r²SCAN relaxation and then bands of a wire, in VASP (7 atoms): 1,528 s on 16 vCPUs (AMD EPYC).", "PBEsol single point of a wire, in VASP (7 atoms): 82 s on 16 vCPUs (AMD EPYC).", "RPBE single point of a wire, in VASP (7 atoms): 181 s on 16 vCPUs (AMD EPYC)."]}